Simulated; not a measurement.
{"formula": "CaBiO2Cl", "space_group": "P2_1/m", "property": "relaxed structure and formation energy", "method": {"name": "r²SCAN", "program": "dft", "known_error": "On oxides and halides in our tests, it missed measured formation enthalpies by 0.07 eV per atom and volumes by 1% on average. Its competing phases and elements may have used any of our builds. Put on one zero, their energies agreed within 0.13 meV per atom in nine of ten, but about one magnetic run in fifty ended in another state."}, "notes": ["A learned potential took the relaxation's first steps, and DFT finished it. No distortion of lower symmetry was looked for, except any that an order of spins or orbitals brings, so the crystal may be unstable against one.", "The values with spin–orbit coupling rest on a further run, with no atom moved. All the others leave it out. In our tests on four compounds of Pb, formation energies lay 0.12 eV per atom below measured enthalpies on average without the coupling, and 0.03 below with it.", "The hull is built from a list of measured and predicted phases of these elements, in the same method. Most of those were relaxed by a learned potential and then loosely by DFT, which in a few left the potential's cell as it was.", "Without spin–orbit coupling, which lowers free atoms of Tl, Pb, Bi and Po, the cohesive energy is too high.", "A label such as O1 counts that element's sites, in the structure's order.", "The formation energy is relative to fcc Ca, rhombohedral Bi, O₂ molecules and Cl₂ molecules.", "Our list of phases has no other structure of this formula, so none was compared.", "With spin–orbit coupling a gap in r²SCAN is usually too narrow, so it needn't be nearer the real one than the gap without."], "values": {"formation_energy_eV_per_atom": -2.236, "energy_above_hull_meV_per_atom": 0, "cohesive_energy_eV_per_atom": 4.5, "band_gap_eV": 4.0, "gap_is_direct": false, "least_direct_gap_eV": 4.3, "density_g_per_cm3": 5.31, "volume_Å3_per_atom": 19.8, "magnetic_order": "none", "formation_energy_with_spin_orbit_eV_per_atom": -2.155, "band_gap_with_spin_orbit_eV": 3.73, "least_direct_gap_with_spin_orbit_eV": 4.1, "dimensions_of_bonding": 3, "is_polar": false, "nearest_neighbours_Å": {"Bi–O": 2.08, "Ca–O": 2.3, "Ca–Cl": 2.8}, "neighbours": {"Ca": "4 O (2 at 2.30, 1 at 2.33 and 1 at 2.51 Å) and 3 Cl (1 at 2.80 and 2 at 3.07 Å)", "Bi": "4 O (1 at 2.08, 1 at 2.22 and 2 at 2.26 Å) [BiO₄, all to one side, with angles of 72, 81, 111 and 130°]", "O1": "3 Bi (1 at 2.22 and 2 at 2.26 Å) and 1 Ca at 2.51 Å", "O2": "1 Bi at 2.08 Å and 3 Ca (2 at 2.30 and 1 at 2.33 Å)", "Cl": "3 Ca (1 at 2.80 and 2 at 3.07 Å)"}, "shortest_distances_of_other_pairs_Å": {"Ca–Ca": 3.47, "Ca–Bi": 3.58, "Bi–Bi": 3.62}, "lowest_mixture_of_other_formulas": [{"formula": "Ca3BiO3Cl3", "space_group": "Pnma", "share_of_atoms": 0.557, "formation_energy_eV_per_atom": -2.603, "structure_is_by_analogy": true}, {"formula": "CaBi2O4", "space_group": "C2/c", "share_of_atoms": 0.23, "formation_energy_eV_per_atom": -1.875, "structure_is_from": "the Materials Project"}, {"formula": "Bi24O31Cl10", "space_group": "P2/c", "share_of_atoms": 0.213, "formation_energy_eV_per_atom": -1.369, "structure_is_from": "the Materials Project"}], "energy_above_that_mixture_meV_per_atom": -63}, "structure": {"cell": {"a": 6.432, "b": 4.106, "c": 7.758, "beta": 104.89}, "sites": [["Ca", "2e", 0.1727, 0.25, 0.4219], ["Bi", "2e", 0.1769, 0.25, 0.9076], ["O", "2e", 0.9725, 0.25, 0.098], ["O", "2e", 0.9906, 0.25, 0.6454], ["Cl", "2e", 0.5593, 0.25, 0.3187]], "relaxed_in": "r²SCAN", "before_relaxation": {"source": "a calculated one from the Materials Project", "space_group": "P2_1/m", "cell": {"a": 6.513, "b": 4.171, "c": 7.825, "beta": 104.78}, "sites": [["Ca", "2e", 0.1706, 0.25, 0.4212], ["Bi", "2e", 0.1757, 0.25, 0.9071], ["O", "2e", 0.9709, 0.25, 0.0981], ["O", "2e", 0.9886, 0.25, 0.6428], ["Cl", "2e", 0.5556, 0.25, 0.315]]}}, "notes_on_the_results": {"notes": ["Through its 4 O and 3 Cl, Ca shares edges with 6 Ca and 2 Bi, and corners with 2 Bi. Through its 4 O, Bi shares edges with 2 Ca and 2 Bi, and corners with 2 Ca and 2 Bi (Bi–O–Bi 130°).", "The relaxed crystal is itself among the listed phases, one from the Materials Project, and the Materials Project or the COD lists a sample in its space group.", "No moments survive from a start with parallel spins.", "The band gap is indirect, from a point near k = (0.16, 0, 0.26) to a point near k = (0.5, 0.37, −0.5). The least direct gap lies at Γ. Here k is in the reciprocal axes of the conventional cell.", "Without spin–orbit coupling, a wide gap in r²SCAN of an oxide of Bi is typically within about 10% of the measured edge of absorption."]}, "run_times": {"relaxation_and_ground_state": ["r²SCAN single point, 3 runs (10 atoms): from 8 s (36 k-points) to 15 s (200 k-points) on 4 vCPUs (AMD EPYC), summing to 36 s.", "r²SCAN relaxation (10 atoms, 50 k-points, 5 steps): 14 s on 4 vCPUs (AMD EPYC).", "r²SCAN single point with band energies (10 atoms, 50 k-points, bands at 122 k-points): 8 s on 16 vCPUs (AMD EPYC).", "r²SCAN single point with band energies, 2 runs (10 atoms, 50 k-points): 10 s (bands at 25 k-points) and 12 s (bands at 40 k-points) on 4 vCPUs (AMD EPYC).", "r²SCAN+SOC single point with band energies, 2 runs (10 atoms, 36 k-points): 8 s (bands at 15 k-points) and 10 s (with a search for the band edges over many further k-points) on 16 vCPUs (AMD EPYC).", "Together these used 12 vCPU-minutes."]}}